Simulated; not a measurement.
{"step": "TiI* → Ti* + I*", "covered_by": "C*, 15 in the cell, or 10.7 a nm²", "face": "Al₃Ti(110)", "about": "Part of a network of reactions for the thermal atomic layer deposition of Al3Ti on itself. The slab was cut from the crystal at rev-vdW-DF2's lattice (a = 3.833, c = 8.610 Å), and is 8.1 Å thick, with its lowest 57% of atoms held and Al outermost. In rev-vdW-DF2 it had the lowest surface energy of 23 endings of 9 low-index faces that aren't polar, each in its smallest cell, at chemical potentials midway between those of the film's equilibria with its two neighbouring solids. In rev-vdW-DF2's tests of this slab with Cl, CO and an adatom, a finer k-mesh than the energies' moved an energy of adsorption by up to 0.03 eV (1.9%), a wider cell (where the site was the same) by 0.007 eV (0.5%), and more held layers by 0.07 eV (4.5%), where the percentages are of those energies' mean size.", "method": "Plane-wave PAW DFT in our DFT code. rev-vdW-DF2 made the structures and vibrations, from starts that learned potentials proposed, and r²SCAN+rVV10, optB88-vdW and RPBE are single points on those structures. optB88-vdW is close kin to rev-vdW-DF2, so their agreement shows little. RPBE has no dispersion, so it binds large fragments too weakly, to the slab and to each other. A star marks what is adsorbed. Energies are electronic, with no zero-point energy unless they say so. PET-MAD ran with D3 dispersion. The slab is Al66Ti18, with its lowest 48 atoms held, in a cell of 1.40 nm² by 25 Å, with a dipole correction. Its k-mesh is 2×2 shifted for structures and 3×3 shifted for energies, which are extrapolated from a Gaussian smearing of 0.2 eV. Each energy had a search for lower electronic states. rev-vdW-DF2's also tested for a magnet, and the other methods have spin only where it found one. In a bond or a structure the slab's atoms are marked (s) and the layer's (l), and z is from the slab's highest atom under the layer alone. Atoms count as bonded within 1.22 times the sum of their covalent radii plus 0.1 Å, and hollows of different stacking aren't told apart. Wavenumbers are with the slab held still, so by the reduced mass the stretch of a bond to one of its atoms is too low, by up to about half where that atom is much the lighter. The layer is held still too, so the stretch of a heavy atom's bond to one of its light atoms can be several times too low. The layer's copies are spectators, and whatever the equation names is added to them. Every structure has that same count, which stay whole on the slab but are arranged anew, and its energy is taken against the layer alone, as its own search arranged it, which needn't be the lowest way. What is added can squeeze the spectators into the rest of a small cell, which can cost more than on a wide face at this coverage. Only a metal atom that is added, bare or in a complex, may bond to spectators, and not if one of its ligands is their like. Any other bond to one counts as another species, and so as another step. Whether such a layer would form, or last at a process's temperature, isn't tested here. Each reactant and product is at its lowest found, in a cell of its own with the whole layer.", "the_layer_alone_in_rev-vdW-DF2": {"copies_by_their_bonds": {"C to 4 Al and 1 Ti": 6, "C to 3 Al and 1 Ti": 4, "C to 4 Al and 2 Ti": 3, "C to 5 Al and 1 Ti": 2}, "copies_under_a_slab_atom": 9, "it_rebuilds_the_face": "It moves atoms of the slab by up to about 1.7 Å."}, "search": "The learned potential PET-MAD began 18 scans and 40 guesses with the bonds half made, tried tops in 64 further arrangements of the spectators, and refined the lowest. DFT tried 2 of its lowest paths, and a lower one may exist. Moves between sites, of the spectators too, are taken to be faster than the step.", "known_errors": ["Against 15 barriers of small molecules on Ru, Rh, Ir and NiAl, derived from measurements (three are those of functionals that match molecular beams, one of them RPBE), the mean absolute error was 0.41 eV (46% of the mean size) in rev-vdW-DF2, 0.50 (55%) in r²SCAN+rVV10, 0.35 (39%) in optB88-vdW and 0.16 (18%) in RPBE. On average rev-vdW-DF2 put the 7 from the gas 0.56 eV (77%) too low, the 5 splittings on the surface 0.29 eV (31%) too low and the 3 recombinations 0.28 eV (22%) too high. In rev-vdW-DF2, 29 differences between them of over 0.2 eV (0.87 on average) were 58% off, and 86% had the right sign. So rev-vdW-DF2 missed our pass mark (0.2 eV and 25%, with differences under 50% off and 85% right in sign). RPBE met it. Trends between faces are barely tested. No measured case had a halogen, a precursor or a large ligand, or was on Mo or a silicide.", "In all 26 whole reactions that were checked against tabulated enthalpies (of metal halides, carbonyls and RuO₄), all four methods put the way from the gaseous precursor to the film too far uphill, by a mean 1.6 to 1.9 eV a molecule (47% to 57% of the mean size). Their spread doesn't show this error, and how it's shared among the steps is unknown.", "That check is of clean faces. Among spectators only two values were checked, water's binding among O on Ru and CO's barrier to burning among O on Rh (with 0.44 of a layer, against the measured 0.5), and the mean absolute error was 0.18 eV (20% of the mean size) in rev-vdW-DF2, 0.33 (37%) in r²SCAN+rVV10, 0.18 (21%) in optB88-vdW and 0.27 (30%) in RPBE. These are too few for a pass.", "A lower arrangement may exist. A fragment that is no step's reactant has seldom had such a start.", "Of 161 random states and tops on covered faces, a search twice as long from another seed found one lower by over 0.1 eV for 29 (18%), by 1.12 eV at most, and only a higher one for 25. It found one for 1 of the 2 that had none.", "In 14 random cases with no spin in the narrower cells, VASP's r²SCAN+rVV10 gave the saddles' heights over their two ends within 0.008 eV of this program's on average (1.0% of their mean size), and 0.04 eV at worst."], "outcome": "The top is a saddle that was converged on DFT's forces, with a negative curvature along its mode. DFT relaxations from its two sides gave the structures before and after it. Those could stop at 0.05 eV/Å, so either may be a shelf and no true minimum.", "top_above_the_reactants_eV": {"covered": {"rev-vdW-DF2": 0.26, "r²SCAN+rVV10": 0.26, "optB88-vdW": 0.23, "RPBE": 0.23, "range": "0.03 eV, 12% of their mean size (0.03 eV without RPBE)"}, "clean": {"rev-vdW-DF2": 0.85, "r²SCAN+rVV10": 0.98, "optB88-vdW": 0.83, "RPBE": 0.95}}, "top_above_the_products_eV": {"covered": {"rev-vdW-DF2": 0.33, "r²SCAN+rVV10": 0.36, "optB88-vdW": 0.3, "RPBE": 0.37, "range": "0.07 eV, 21% of their mean size (0.06 eV without RPBE)"}, "clean": {"rev-vdW-DF2": 0.09, "r²SCAN+rVV10": 0.12, "optB88-vdW": 0.07, "RPBE": 0.06}}, "reaction_energy_eV": {"covered": {"rev-vdW-DF2": -0.07, "r²SCAN+rVV10": -0.1, "optB88-vdW": -0.06, "RPBE": -0.14, "range": "0.08 eV, of values near zero (0.04 eV without RPBE)", "signs": "agree"}, "clean": {"rev-vdW-DF2": 0.76, "r²SCAN+rVV10": 0.86, "optB88-vdW": 0.76, "RPBE": 0.89}}, "rise_of_the_top_from_the_clean_face_eV": {"rev-vdW-DF2": -2.84, "r²SCAN+rVV10": -2.86, "optB88-vdW": -2.93, "RPBE": -2.82, "range": "0.11 eV, 4% of their mean size (0.09 eV without RPBE)", "signs": "agree"}, "rates": {"about": "By transition-state theory, at kT/h over the highest in free energy of the top and the two sides, with no tunnelling, diffusion or count of equivalent paths. Where two fragments meet, a constant is per site, and is to be multiplied by both coverages. The adsorbate's atoms vibrate harmonically on a rigid slab, with imaginary modes and those under 50 cm⁻¹ raised to that, which understates the entropy of what is loosely bound. They leave out the layer's own vibrations and the entropy of its arrangements.", "°C": [200, 300, 400], "forward": {"rev-vdW-DF2_zero_point_change_to_the_top_eV": 0.0, "rev-vdW-DF2_prefactor_over_the_top_at_300_°C_per_s": "1.2e+12", "log10_rate_constant_per_s": {"rev-vdW-DF2": [9.3, 9.8, 10.1], "r²SCAN+rVV10": [9.3, 9.8, 10.2], "optB88-vdW": [9.6, 10.1, 10.4], "RPBE": [9.7, 10.1, 10.4], "range": [0.4, 0.3, 0.3], "range_without_RPBE": [0.3, 0.3, 0.3]}}, "backward": {"rev-vdW-DF2_zero_point_change_to_the_top_eV": 0.0, "rev-vdW-DF2_prefactor_over_the_top_at_300_°C_per_s": "1.7e+12", "log10_rate_constant_per_s": {"rev-vdW-DF2": [8.8, 9.4, 9.8], "r²SCAN+rVV10": [8.4, 9.1, 9.6], "optB88-vdW": [9.1, 9.7, 10.1], "RPBE": [8.4, 9.0, 9.5], "range": [0.7, 0.7, 0.6], "range_without_RPBE": [0.7, 0.6, 0.5]}}}, "in_rev-vdW-DF2": {"apart": {"TiI*": "Ti to 5 Al and 1 Ti; I to 1 Al; Ti to a spectator's C (×3)", "Ti*": "Ti to 5 Al and 1 Ti; Ti to a spectator's C (×3)", "I*": "I to 2 Al"}, "along_the_path": {"before": {"eV_against_the_top_on_the_structures_mesh": -0.27, "parting_Ti1–I2_Å": 2.91, "bonded": "Ti to 5 Al and 1 Ti; I to 1 Al; Ti to a spectator's C (×3)"}, "top": {"eV_against_the_top_on_the_structures_mesh": 0.0, "parting_Ti1–I2_Å": 3.92, "bonded": "Ti to 5 Al and 1 Ti; I to 1 Al; Ti to a spectator's C (×3)"}, "after": {"eV_against_the_top_on_the_structures_mesh": -0.27, "parting_Ti1–I2_Å": 4.87, "bonded": "Ti to 5 Al and 1 Ti; I to 2 Al; Ti to a spectator's C (×3)"}}, "at_the_top": {"bonds_to_the_slab_Å": {"Ti1–Al(s)": [2.64, 2.68, 2.73, 3.12, 3.16], "Ti1–Ti(s)": [2.86], "I2–Al(s)": [2.61]}, "bader_charge_e": "not given, as its basins were doubtful", "work_function_eV": {"the_layer_alone": 4.18, "with_it": 4.21}, "wavenumbers_cm-1": "34i 37 120 243 284 313", "to_the_nearest_spectators_Å": ["Ti1–C(l) 1.99", "Ti1–C(l) 2.06", "Ti1–C(l) 2.12"], "structure_Å": "Ti1 0.00 0.00 0.31; I2 -2.94 -1.91 2.06; Ti(s) -1.91 0.96 -1.59; Al(s) 0.60 -0.07 -2.26; Al(s) -2.77 -1.32 -0.48; Al(s) 2.63 -1.53 -0.40; Al(s) 0.23 -2.70 -0.06; Al(s) 1.39 2.20 -0.32; C(l) 1.74 0.26 -0.61; C(l) -0.90 -1.06 -1.22; C(l) -0.60 1.98 -0.17"}}, "notes_on_the_results": {"doubts": ["TiI*, with the layer, moves an atom of the slab by about 2.04 Å, so it doesn't simply lie on the face as that was cut.", "Ti*, with the layer, moves an atom of the slab by about 2.09 Å, so it doesn't simply lie on the face as that was cut.", "I*, with the layer, moves an atom of the slab by about 1.47 Å, so it doesn't simply lie on the face as that was cut.", "The top, with the layer, moves an atom of the slab by about 2.07 Å, so it doesn't simply lie on the face as that was cut."]}, "run_times": ["a search for a fragment's layers with the learned potential PET-MAD (108 atoms): 3,898 s on 16 vCPUs (AMD EPYC).", "anneals by molecular dynamics, and relaxations with a learned potential, and not DFT (99 atoms): 114 s on one shared H100.", "relaxations with a learned potential, and not DFT (99 atoms): 2 s on one shared H100.", "rev-vdW-DF2 relaxation of a slab in our DFT code, 5 runs (99 atoms): 74 to 137 s each on 16 vCPUs (AMD EPYC).", "rev-vdW-DF2 single point on a slab in our DFT code, with a search for lower electronic states, 4 runs (99 to 101 atoms): 22 to 460 s each on 16 vCPUs (AMD EPYC, Intel Xeon).", "a search for a fragment's poses with the learned potential PET-MAD (86 atoms): 117 s on 16 vCPUs (AMD EPYC).", "a search for a step's saddles with the learned potential PET-MAD, 2 runs (86 to 101 atoms): 709 to 1,448 s each on 16 vCPUs (AMD EPYC).", "a search for a fragment's poses among spectators with the learned potential PET-MAD (101 atoms): 931 s on 16 vCPUs (AMD EPYC).", "rev-vdW-DF2 search for a saddle and its ends in our DFT code, with the learned potential PET-MAD choosing the steps (101 atoms): 1,880 s on 16 vCPUs (Intel Xeon).", "r²SCAN+rVV10 single point on a slab in our DFT code, with a search for lower electronic states, 2 runs (99 to 101 atoms): 268 to 291 s each on 16 vCPUs (Intel Xeon).", "optB88-vdW single point on a slab in our DFT code, with a search for lower electronic states, 2 runs (99 to 101 atoms): 37 to 38 s each on 16 vCPUs (AMD EPYC).", "RPBE single point on a slab in our DFT code, with a search for lower electronic states, 2 runs (99 to 101 atoms): 34 to 88 s each on 16 vCPUs (AMD EPYC, Intel Xeon).", "rev-vdW-DF2 force constants of an adsorbate by finite differences in our DFT code (101 atoms): 258 s on 16 vCPUs (Intel Xeon)."]}